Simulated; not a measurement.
{"formula": "LuNiC2", "space_group": "Amm2", "property": "the elastic constants, and the bulk, shear and Young's moduli, in a hybrid", "method": {"name": "small strains in a hybrid, starting from the crystal as relaxed in PBE0", "program": "dft", "run_in": "PBE0", "as_run": ["The DFT code strained the relaxed crystal in PBE0. Its stresses are corrected for a coarse k-mesh by runs of r²SCAN. r²SCAN has next to no gap there, so a second coarse mesh checks that correction. With unscreened exchange a metal's shear constants may be further off."], "by_quantity": ["bulk modulus: PBE0, Hill's mean"], "in_general": "The crystal is strained slightly along each independent direction, in the hybrid that relaxed it and its own magnetic order. Each cell's atoms are relaxed on a coarse k-mesh, and r²SCAN's change of stress on a fine one corrects for that, except in a magnetic or correlated insulator, or where a strain nearly closes r²SCAN's gap. The moduli are Hill's means at 0 K. The DFT code relaxes the crystal and each strained cell's atoms, and gives the stresses. Our own scripts combine them and fit the constants.", "caveats": ["Those differ slightly, which adds to the error of any difference between the runs, and can by itself fail a check."]}, "caution": "Some of these results are doubtful; see the notes after them.", "values": {"bulk_modulus_in_GPa": 176, "shear_modulus_in_GPa": 114, "Young's_modulus_in_GPa": 281}, "structure": {"cell": {"a": 3.47, "b": 4.445, "c": 5.948}, "sites": [["Lu", "2a", 0, 0, 0], ["Ni", "2b", 0.5, 0, 0.3939], ["C", "4e", 0.5, 0.1534, 0.7]], "relaxed_in": "PBE0", "starting_structure": "a calculated one from the Materials Project"}, "notes_on_the_results": {"notes": ["The DFT code strained the relaxed crystal in PBE0. Its stresses are corrected for a coarse k-mesh by runs of r²SCAN. r²SCAN has next to no gap there, so a second coarse mesh checks that correction. With unscreened exchange a metal's shear constants may be further off.", "Elastic constants in GPa (atoms relaxed under strains of about 2%, x along a and y in the plane of a and b): C₁₁ = 244, C₁₂ = 66.3, C₁₃ = 63.6, C₂₂ = 426, C₂₃ = 186, C₃₃ = 385, C₄₄ = 160, C₅₅ = 91.7, C₆₆ = 91.8.", "A polycrystal, by Hill's mean: bulk modulus 176 GPa, shear modulus 114 GPa, Young's modulus 281 GPa, Poisson's ratio 0.23.", "With 756 k-points on the coarse mesh in place of 729, the bulk and shear moduli are 176 and 114 GPa, and single strains' stiffnesses move by up to 2%.", "Held at PBE0's lattice and not its own, and with its atoms relaxed, r²SCAN gives a bulk modulus of 175 GPa and a shear modulus of 108 GPa."], "on_the_method": {"caveats": ["With 756 k-points on the coarse mesh in place of 729, the bulk and shear moduli are 176 and 114 GPa, and single strains' stiffnesses move by up to 2%."]}}, "run_times": {"this_calculation": ["r²SCAN relaxation in a fixed cell for the elastic constants, 7 runs (4 atoms, 8,400 k-points, 5 steps): 2.0 to 12 min each on 16 vCPUs, summing to 31 min.", "PBE0 relaxation in a fixed cell for the elastic constants, 6 runs (4 atoms, 9×9×9 k-mesh): from 5.3 min (5 steps) to 11 min (4 steps) on 16 vCPUs, summing to 48 min.", "r²SCAN single point for the elastic constants, 12 runs (4 atoms): from 8 s to 19 s (both of those: 756 k-points) on 4 vCPUs, summing to 2.9 min.", "r²SCAN single point for the elastic constants, 6 runs (4 atoms, 8,400 k-points): 35 to 63 s each on 16 vCPUs, summing to 5.2 min.", "PBE0 single point for the elastic constants, 6 runs (4 atoms, 756 k-points): 1.9 to 6.0 min each on 16 vCPUs, summing to 20 min.", "Together these used 28 vCPU-hours."]}}